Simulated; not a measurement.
{"formula": "MgAg4Au", "space_group": "C2/m", "property": "orbital make-up of the electronic states", "method": {"name": "r²SCAN, with Löwdin's projections of the states", "program": "our DFT code", "known_error": "In our tests on 61 crystals, our DFT code and VASP agreed within 0.05 eV on a centre and 1 point on a share nine times in ten, but another choice of orbitals often changes a share by 10 to 60% of itself, and typically moves a centre by 0.1 eV, or by 0.3 for an early metal's d and 0.7 for a metal's p."}, "notes": ["Our DFT code projects the states on free atoms' orbitals, made orthogonal by Löwdin's method, and our own script averages over energy, so counts and shares are approximate.", "A shell's centre is the mean energy of the middle 80% of its filled states, over all its element's atoms, and its marks are the means around their 10% and 90% points. Its count includes its share of the bonds, so a formally empty shell has one too.", "Energies are from the Fermi level, and states are counted down to −12 eV. A shell may have gaps between its marks, so its centre is a mean and needn't be a level. Weight in a distant band can pull a mark far out, and the centre too.", "Densities of states are of both spins, and are converged to about 5%, except beside narrow peaks and in dips. Those at the Fermi level are averaged over about 0.1 eV, so beside a steep edge they take in its tail.", "These states are calculated without spin–orbit coupling, which would split Au 5d."], "caution": "Some of these results are doubtful; see the notes after them.", "values": {"filled_shells": {"Ag 4d": {"electrons_per_atom": 9.9, "centre_eV": -4.97, "lower_mark_eV": -6.3, "upper_mark_eV": -3.6}, "Au 5d": {"electrons_per_atom": 9.8, "centre_eV": -4.55, "lower_mark_eV": -6.2, "upper_mark_eV": -3.2}}, "states_at_the_fermi_level_per_eV_per_atom": 0.27, "mean_states_per_eV_per_atom_in_ranges_from_the_fermi_level": {"−1.5 to 0 eV": 0.25, "−0.3 to 0 eV": 0.28, "0 to 0.3 eV": 0.27, "0 to 1.5 eV": 0.26}, "shares_at_the_fermi_level_percent": {"Ag 4d": 10, "Au 5d": 4, "the rest": 86}, "states_at_the_fermi_level_per_eV_per_atom_of_its_element": {"Ag 4d": 0.039, "Au 5d": 0.064}}, "structure": {"cell": {"a": 9.196, "b": 4.147, "c": 5.752, "beta": 108.12}, "sites": [["Mg", "2a", 0, 0, 0], ["Ag", "4i", 0.3344, 0, 0.1668], ["Ag", "4i", 0.3331, 0, 0.6685], ["Au", "2c", 0, 0, 0.5]], "relaxed_in": "r²SCAN", "starting_structure": "a calculated one from the Alexandria database"}, "ground_state": {"method": "r²SCAN", "program": "our DFT code", "energy_above_hull_meV_per_atom": 58, "magnetic_order": "none"}, "notes_on_the_results": {"notes": ["Within 1.5 eV of the Fermi level the density of states, per eV and atom and averaged over about 0.1 eV, is highest (0.29) at −0.25 eV. Within 1.5 eV of the Fermi level it is lowest (0.22) at −1.00 eV.", "The rest of the states lies in shells that aren't named, such as most elements' outer s, or in no orbital, as between the atoms. At the Fermi level it is so large that the named shells are a poor description. Most metals' empty p shells aren't projected on, so their neighbours' counts and shares take in part of that weight."]}, "run_times": {"this_property": ["Our DFT code, r²SCAN single point with density of states (6 atoms, 700 k-points, 3,888-point k-mesh for the density of states): 29 s on 16 vCPUs (AMD EPYC)."]}}